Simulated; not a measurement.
{"material": "amorphous SiO₂/largely crystalline HfO₂ with an oxide layer of 50% B and 50% Dy", "family": "dipole layers between amorphous silica and largely crystalline hafnia", "design": {"dopant": "B", "codopant": "Dy", "share": 50}, "added_cations_1e14_per_cm2": {"B": 3.63, "Dy": 3.63}, "method": "Learned potentials made this structure. NEP89 quenched the two films, and PET-MAD relaxed them, and then, with every mass set to 25 u, melted the middle of the stack at 5000 K, held it at 3200 K for 4.5 ps, cooled it to 1400 K in 9 ps and then to 100 K, and relaxed it. r²SCAN in our DFT code at 500 eV (PAW, Γ point, dipole correction) then relaxed it for up to 12 steps, towards 0.12 eV/Å. Atoms tagged 0 stayed where the potentials put them, and those tagged 2 moved as one body. The undoped stacks' and crystalline oxides' values were calculated beforehand in our DFT code, with the same PAW files. A threshold shift is the vacuum step of a blank, which is the same stack with a layer of HfO₂, less this stack's. The learned potential is poor for open 4f shells, so it melted Y in place of Dy, and only the DFT relaxation tells the two apart. There Dy is trivalent, with its 4f electrons held in the core, so their levels are left out of the gap.", "check_against_measurements": "This method missed its check: for six elements, differences between mean shifts were 0.32 V off, where 0.25 was allowed and predicting no change gives 0.44. That supports a large change's direction, and not its size. The other quantities are unchecked. No measured shift was compared for B. Measured with Dy alone, in other stacks: about −0.25 V from a 1 nm cap, of which an unknown share reached the interface (Van Elshocht et al., Journal of Vacuum Science and Technology B 27, 209, 2009).", "limits": "There is no silicon channel, gate metal or fixed charge, and the layer was put at the interface by hand. The potentials have no explicit long-range electrostatics. PET-MAD's energies favour large dipoles more than r²SCAN's do, so it probably exaggerates differences between layers. The slab's free faces can set its gap. The melt's height is fixed by an assumed volume for each oxide, which the added thickness mostly repeats.", "note": "This is one small glass. Its step scatters from glass to glass by 0.6 to 1.2 V, depending on the layer, so only the mean of many is a prediction. A state's shares are as our DFT code divides it among the atoms, and another division would give other shares.", "caution": "Some of these results are doubtful; see the notes after them.", "zero_of_the_shifts": "The blank only adds HfO₂ to HfO₂, which should shift nothing, yet its vacuum step lies 0.26 ± 0.05 V from that of the stack with no layer, for an unknown cause. So the zero of these shifts is unsure by about that much, and those from the blank were mostly more negative than the measured ones.", "threshold_shift_of_all_cells_V": {"mean": -0.361, "standard_error": 0.077, "cells": 128, "mean_from_the_stack_with_no_layer": -0.097}, "r2SCAN": {"vacuum_step_hafnia_less_silica_eV": 0.017, "slab_gap_eV": 3.864, "highest_filled_state_shares": {"O": 0.96, "Si": 0.0, "Hf": 0.04, "Dy": 0.0, "B": 0.0}, "lowest_empty_state_shares": {"O": 0.58, "Si": 0.13, "Hf": 0.11, "Dy": 0.17, "B": 0.01}, "threshold_shift_V": -0.564, "largest_force_left_eV_per_angstrom": 0.085, "dopants": {"B": {"effective_coordination_number": 2.73, "oxygen_bond_angstrom": 1.351, "share_of_its_oxygens_on_Si": 0.0, "share_of_its_oxygens_on_Hf": 0.82}, "Dy": {"effective_coordination_number": 5.35, "oxygen_bond_angstrom": 2.276, "share_of_its_oxygens_on_Si": 0.41, "share_of_its_oxygens_on_Hf": 0.68}}, "Si_O_Si_bridges": 43, "oxygens_on_one_Si": 10, "O_O_bonds": 0}, "structure_from_the_learned_potentials": {"cell_angstrom": [10.5, 10.5, 29.0], "elements": "O O Si Si O O O O O Si O O O Si Si Si O O Si O Si O O Si O Si O Si O O O O O O O Si Si O Si O Si Si Si O O O Si Si O Si O O O O Si O O Si O O O O O O Si O O O O O Si O Hf O O O O Hf Hf Hf O O O O O Hf O Hf O Hf O O O O Hf Hf O O Hf O O O Hf Hf Hf O O O O Hf O O Hf O O Hf Hf O O O O O O O O Hf O Hf O O O O Hf O O O Hf Hf O Hf O O Hf O Dy B Dy O O O Dy O O O B Dy O O O B O B O O", "tags": "01011100010100111110101100111011011000000010000101000001101110110101001122121222111121212111222212121112122211222112112212211112111212212221121211111111111111111111", "positions_angstrom": [[4.548, 9.423, 6.318], [9.768, 3.446, 9.428], [1.286, 8.733, 8.928], [0.445, 2.373, 9.873], [2.407, 8.65, 12.909], [3.956, 2.051, 11.038], [8.358, 1.677, 8.489], [8.595, 7.397, 7.782], [8.01, 4.345, 7.594], [4.404, 5.635, 10.166], [7.079, 8.586, 5.829], [0.13, 1.488, 11.185], [4.397, 6.359, 8.706], [4.321, 5.8, 7.209], [5.325, 8.213, 11.704], [2.677, 9.54, 11.602], [9.015, 8.722, 10.058], [8.904, 6.229, 15.138], [9.444, 5.908, 11.744], [0.946, 1.65, 8.471], [9.373, 7.355, 9.203], [2.76, 8.645, 8.24], [5.976, 1.533, 9.717], [8.022, 2.271, 14.196], [8.089, 6.135, 5.603], [7.242, 4.876, 6.249], [6.851, 8.801, 11.5], [4.654, 2.502, 9.666], [4.202, 9.262, 11.046], [6.336, 0.711, 5.347], [5.233, 6.708, 11.104], [2.988, 5.499, 10.97], [6.229, 2.314, 7.386], [8.231, 3.738, 14.966], [2.286, 3.418, 12.598], [0.662, 1.818, 6.86], [0.393, 9.435, 6.253], [3.767, 2.085, 8.321], [6.037, 2.273, 5.788], [2.039, 2.406, 6.284], [8.977, 3.139, 8.058], [6.831, 1.205, 8.387], [3.193, 2.056, 12.438], [0.237, 0.528, 5.954], [6.647, 10.227, 7.766], [4.456, 2.57, 5.648], [3.451, 2.866, 6.903], [8.491, 8.776, 11.584], [1.895, 8.942, 5.811], [1.807, 4.466, 11.391], [9.952, 2.892, 6.775], [6.951, 3.549, 5.277], [3.434, 4.455, 7.185], [9.718, 8.455, 5.66], [8.378, 7.651, 6.195], [4.961, 4.114, 9.861], [1.637, 3.463, 10.154], [3.227, 8.516, 6.666], [8.93, 9.928, 12.628], [0.479, 5.335, 11.8], [0.202, 9.563, 14.515], [3.613, 6.975, 6.339], [9.57, 1.85, 14.012], [6.406, 5.564, 14.354], [6.135, 9.835, 6.268], [8.965, 6.113, 10.192], [0.512, 7.299, 9.104], [9.158, 7.45, 12.373], [0.296, 9.447, 7.866], [5.799, 5.492, 6.643], [7.945, 5.229, 14.255], [1.583, 9.367, 10.408], [1.432, 0.087, 22.193], [5.267, 8.841, 21.714], [4.194, 10.266, 15.14], [0.063, 0.091, 23.666], [1.26, 7.101, 19.969], [9.269, 1.836, 23.294], [1.431, 7.087, 22.192], [9.269, 8.835, 23.296], [6.52, 5.455, 17.589], [6.106, 0.048, 19.973], [0.641, 8.826, 18.032], [9.093, 6.854, 19.671], [5.312, 7.09, 23.672], [7.395, 5.366, 19.268], [8.124, 0.086, 23.722], [3.486, 8.434, 14.627], [2.544, 1.837, 21.91], [0.139, 5.329, 19.574], [7.26, 1.252, 15.258], [10.439, 1.188, 18.002], [0.064, 7.09, 23.667], [8.123, 3.587, 23.72], [4.016, 8.835, 23.297], [6.68, 7.087, 22.198], [9.11, 4.454, 18.566], [0.016, 5.343, 21.709], [0.227, 0.6, 13.138], [7.792, 1.837, 21.91], [2.355, 0.586, 12.257], [1.393, 0.116, 20.119], [0.667, 10.203, 16.489], [1.431, 3.587, 22.193], [3.282, 1.482, 15.798], [8.123, 7.086, 23.723], [5.312, 0.089, 23.671], [7.792, 5.338, 21.909], [3.686, 3.515, 16.201], [5.533, 1.925, 19.417], [7.794, 8.836, 21.91], [5.312, 3.589, 23.672], [4.016, 5.336, 23.298], [3.064, 5.508, 17.275], [3.651, 2.233, 19.3], [4.016, 1.836, 23.299], [7.188, 0.279, 17.007], [9.093, 9.841, 16.512], [0.017, 8.841, 21.71], [5.266, 5.342, 21.715], [2.138, 8.443, 16.126], [0.063, 3.588, 23.665], [2.871, 3.588, 23.72], [5.119, 8.487, 13.279], [9.082, 10.247, 19.423], [1.724, 1.768, 19.143], [6.578, 3.624, 19.974], [6.681, 0.086, 22.199], [5.516, 1.316, 17.454], [1.163, 3.612, 20.016], [0.553, 6.036, 17.699], [2.872, 0.086, 23.721], [10.122, 8.594, 19.73], [0.016, 1.842, 21.708], [2.545, 8.837, 21.906], [2.344, 0.702, 17.35], [9.268, 5.337, 23.295], [6.68, 3.587, 22.198], [5.265, 1.842, 21.714], [2.127, 7.372, 17.924], [6.241, 8.942, 17.615], [2.87, 7.087, 23.72], [5.397, 8.665, 19.581], [2.544, 5.337, 21.908], [5.877, 0.332, 13.682], [2.706, 4.186, 16.98], [5.094, 5.395, 16.047], [4.95, 7.663, 16.01], [4.148, 1.872, 13.714], [1.554, 3.527, 17.27], [10.103, 4.511, 16.508], [1.549, 1.136, 14.889], [6.48, 7.094, 20.04], [8.103, 1.517, 18.251], [9.242, 0.842, 18.623], [8.888, 8.468, 14.772], [6.763, 9.15, 15.373], [8.505, 5.03, 12.71], [1.035, 5.055, 14.822], [2.12, 5.63, 14.622], [7.052, 2.047, 12.96], [5.954, 8.517, 16.319], [3.7, 8.11, 18.88], [3.224, 6.237, 14.437]]}, "structure_after_r2SCAN": {"cell_angstrom": [10.5, 10.5, 29.0], "elements": "O O Si Si O O O O O Si O O O Si Si Si O O Si O Si O O Si O Si O Si O O O O O O O Si Si O Si O Si Si Si O O O Si Si O Si O O O O Si O O Si O O O O O O Si O O O O O Si O Hf O O O O Hf Hf Hf O O O O O Hf O Hf O Hf O O O O Hf Hf O O Hf O O O Hf Hf Hf O O O O Hf O O Hf O O Hf Hf O O O O O O O O Hf O Hf O O O O Hf O O O Hf Hf O Hf O O Hf O Dy B Dy O O O Dy O O O B Dy O O O B O B O O", "tags": "01011100010100111110101100111011011000000010000101000001101110110101001122121222111121212111222212121112122211222112112212211112111212212221121211111111111111111111", "positions_angstrom": [[4.548, 9.423, 6.318], [9.772, 3.452, 9.418], [1.286, 8.733, 8.928], [0.451, 2.385, 9.862], [2.34, 8.595, 12.714], [3.967, 2.092, 11.03], [8.358, 1.677, 8.489], [8.595, 7.397, 7.782], [8.01, 4.345, 7.594], [4.429, 5.598, 10.141], [7.079, 8.586, 5.829], [0.147, 1.512, 11.172], [4.397, 6.359, 8.706], [4.321, 5.8, 7.209], [5.306, 8.189, 11.552], [2.678, 9.557, 11.492], [9.018, 8.725, 10.001], [8.695, 6.119, 14.912], [9.418, 5.861, 11.639], [0.946, 1.65, 8.471], [9.38, 7.351, 9.18], [2.76, 8.645, 8.24], [5.966, 1.506, 9.708], [7.935, 2.149, 13.987], [8.089, 6.135, 5.603], [7.242, 4.876, 6.249], [6.812, 8.823, 11.369], [4.665, 2.497, 9.657], [4.185, 9.248, 10.895], [6.336, 0.711, 5.347], [5.297, 6.665, 11.022], [3.02, 5.474, 10.947], [6.229, 2.314, 7.386], [8.034, 3.638, 14.724], [2.258, 3.409, 12.557], [0.662, 1.818, 6.86], [0.393, 9.435, 6.253], [3.767, 2.085, 8.321], [6.037, 2.273, 5.788], [2.039, 2.406, 6.284], [8.977, 3.139, 8.058], [6.831, 1.205, 8.387], [3.186, 2.056, 12.42], [0.237, 0.528, 5.954], [6.647, 10.227, 7.766], [4.456, 2.57, 5.648], [3.451, 2.866, 6.903], [8.448, 8.764, 11.504], [1.895, 8.942, 5.811], [1.81, 4.465, 11.345], [9.952, 2.892, 6.775], [6.951, 3.549, 5.277], [3.434, 4.455, 7.185], [9.718, 8.455, 5.66], [8.378, 7.651, 6.195], [5.004, 4.101, 9.804], [1.65, 3.475, 10.099], [3.227, 8.516, 6.666], [8.869, 9.888, 12.559], [0.478, 5.352, 11.703], [0.137, 9.449, 14.34], [3.613, 6.975, 6.339], [9.51, 1.77, 14.0], [6.228, 5.419, 13.965], [6.135, 9.835, 6.268], [8.949, 6.081, 10.093], [0.512, 7.299, 9.104], [9.072, 7.395, 12.269], [0.296, 9.447, 7.866], [5.799, 5.492, 6.643], [7.775, 5.121, 14.0], [1.538, 9.45, 10.345], [1.138, -0.017, 21.794], [4.973, 8.737, 21.314], [4.151, 10.135, 14.918], [-0.23, -0.013, 23.266], [0.99, 7.022, 19.59], [8.975, 1.733, 22.894], [1.137, 6.983, 21.792], [8.975, 8.731, 22.896], [6.338, 5.348, 17.197], [5.863, -0.04, 19.558], [0.369, 8.676, 17.619], [8.833, 6.786, 19.253], [5.018, 6.986, 23.272], [7.162, 5.276, 18.891], [7.83, -0.017, 23.322], [3.402, 8.345, 14.424], [2.25, 1.733, 21.51], [-0.124, 5.243, 19.203], [7.08, 1.17, 15.013], [10.229, 1.21, 17.689], [-0.23, 6.986, 23.267], [7.83, 3.484, 23.321], [3.722, 8.732, 22.898], [6.386, 6.983, 21.799], [8.877, 4.348, 18.213], [-0.278, 5.239, 21.309], [0.244, 0.572, 13.101], [7.498, 1.733, 21.51], [2.404, 0.573, 12.17], [1.099, -0.03, 19.725], [0.541, 10.175, 16.244], [1.137, 3.483, 21.793], [3.387, 1.329, 15.778], [7.829, 6.982, 23.323], [5.018, -0.015, 23.271], [7.499, 5.234, 21.509], [3.566, 3.408, 15.985], [5.289, 1.848, 19.067], [7.5, 8.732, 21.51], [5.018, 3.485, 23.273], [3.722, 5.232, 22.899], [2.872, 5.42, 16.935], [3.428, 2.194, 18.902], [3.723, 1.732, 22.899], [7.041, 0.145, 16.736], [8.914, 9.882, 16.209], [-0.277, 8.737, 21.31], [4.972, 5.238, 21.315], [2.054, 8.344, 15.875], [-0.23, 3.484, 23.265], [2.577, 3.484, 23.321], [5.054, 8.421, 13.105], [8.821, 10.182, 18.978], [1.49, 1.688, 18.864], [6.317, 3.533, 19.584], [6.387, -0.018, 21.799], [5.208, 1.178, 17.043], [0.91, 3.534, 19.648], [0.339, 5.894, 17.331], [2.578, -0.017, 23.321], [9.861, 8.523, 19.332], [-0.278, 1.738, 21.308], [2.251, 8.733, 21.506], [2.188, 0.566, 17.155], [8.974, 5.233, 22.895], [6.386, 3.484, 21.799], [4.971, 1.738, 21.315], [1.899, 7.236, 17.59], [6.097, 8.812, 17.304], [2.577, 6.983, 23.32], [5.15, 8.561, 19.209], [2.25, 5.233, 21.508], [5.812, 0.231, 13.424], [2.543, 4.083, 16.692], [4.915, 5.252, 15.67], [4.877, 7.503, 15.7], [4.162, 1.846, 13.668], [1.388, 3.416, 16.945], [9.928, 4.311, 16.195], [1.541, 1.017, 14.704], [6.211, 6.98, 19.647], [7.871, 1.517, 17.898], [9.016, 0.837, 18.268], [8.804, 8.357, 14.584], [6.683, 9.023, 15.085], [8.47, 4.916, 12.51], [0.849, 5.054, 14.57], [1.95, 5.595, 14.368], [7.068, 1.893, 12.687], [5.861, 8.375, 16.005], [3.467, 7.999, 18.531], [3.08, 6.147, 14.155]]}, "notes_on_the_results": {"known_limit": "Where our DFT code holds a lanthanide's 4f shell in the core, it uses pslibrary's PAW files with an added f projector. That projector was set by agreement with VASP, so a repeat in VASP isn't wholly independent. "}, "run_times": ["melt and quench of 2 cells with the learned potential PET-MAD, 64 runs (164 atoms): 2,063 to 5,415 s each on 4 vCPUs (AMD EPYC, Intel Xeon).", "r²SCAN relaxation in our DFT code, 128 runs (164 atoms): 121 to 945 s each on 16 vCPUs (AMD EPYC, Intel Xeon).", "HSE06 single point in our DFT code, 4 runs (164 atoms): 488 to 1,310 s each on 16 vCPUs (AMD EPYC, Intel Xeon)."]}